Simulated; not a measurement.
{"formula": "K2ZnGe2O6", "space_group": "C222_1", "property": "Seebeck coefficient against doping and temperature", "of": {"carriers": "holes"}, "method": {"name": "Boltzmann equation at a constant relaxation time, on r²SCAN's bands with spin–orbit coupling", "program": "The DFT code and BoltzTraP2 26.3.1", "known_error": "In our only tests with gaps over 1 eV in r²SCAN, on three oxides and TiCoSb, whose gaps reach 2.2 eV, it fell short of all 14 measured coefficients, typically by a third. Our checks add no k-points between the lines that a note describes, so a value can occasionally be off by several times what they show, above all where many bands cross near an edge, as in a supercell."}, "notes": ["Each mass is that of one parabolic band with as many holes and the same conductivity or Seebeck coefficient.", "The values without an axis are for grains of all orientations side by side.", "While one sign of carrier conducts, the coefficient depends on how the relaxation time changes with energy, and not on its length. The second set of values has scattering in proportion to the density of states, which in doped crystals missed measurements by more, nearly always falling short, and sometimes had the wrong sign.", "Doping only moves the Fermi level in the static crystal's bands, which is crude at 10²¹ per cm³. Phonon drag and polarons are left out, and whether the crystal can be so doped or so heated isn't calculated.", "The remaining notes are on the crystal's structure and ground state.", "The gap in r²SCAN is typically 20 to 30% too narrow, by our tests."], "caution": "Some of these results are doubtful; see the notes after them.", "structure": {"cell": {"a": 6.376, "b": 9.806, "c": 10.825}, "sites": [["K", "8c", 0.111, 0.1739, 0.0764], ["Zn", "4b", 0, 0.7989, 0.25], ["Ge", "8c", 0.1596, 0.4907, 0.8606], ["O", "4a", 0.5057, 0, 0], ["O", "4b", 0, 0.426, 0.25], ["O", "8c", 0.1199, 0.0918, 0.6178], ["O", "8c", 0.2121, 0.3232, 0.8224]], "relaxed_in": "r²SCAN", "starting_structure": "a calculated one from the Materials Project"}, "values": {"net_doping_per_cm3": [1e+18, 1e+19, 1e+20, 1e+21], "seebeck_coefficient_microvolt_per_K": {"300 K": [657, 459, 267, 107], "600 K": [773, 575, 378, 189], "900 K": [829, 630, 432, 238]}, "seebeck_coefficient_with_scattering_by_density_of_states_microvolt_per_K": {"300 K": [581, 383, 189, 20], "600 K": [699, 500, 303, 113], "900 K": [767, 569, 371, 178]}, "seebeck_coefficient_by_axis_microvolt_per_K": {"a": {"300 K": [664, 466, 273, 110], "600 K": [771, 572, 375, 184], "900 K": [822, 624, 425, 230]}, "b": {"300 K": [670, 472, 281, 133], "600 K": [804, 606, 409, 222], "900 K": [862, 664, 466, 272]}, "c": {"300 K": [652, 454, 262, 100], "600 K": [766, 568, 370, 182], "900 K": [820, 622, 424, 229]}}, "conductivity_over_relaxation_time_1e18_per_ohm_m_s": {"300 K": [0.0063, 0.062, 0.58, 3.8], "600 K": [0.0025, 0.025, 0.24, 2.0], "900 K": [0.0015, 0.015, 0.15, 1.3]}, "conductivity_over_relaxation_time_by_axis_1e18_per_ohm_m_s": {"a": {"300 K": [0.004, 0.039, 0.37, 2.5], "600 K": [0.0016, 0.016, 0.16, 1.3], "900 K": [0.00094, 0.0094, 0.093, 0.84]}, "b": {"300 K": [0.0025, 0.025, 0.23, 1.6], "600 K": [0.0012, 0.012, 0.12, 1.0], "900 K": [0.00083, 0.0083, 0.082, 0.77]}, "c": {"300 K": [0.012, 0.12, 1.1, 7.2], "600 K": [0.0047, 0.046, 0.45, 3.7], "900 K": [0.0027, 0.027, 0.26, 2.4]}}, "fermi_level_below_the_valence_band_top_eV": {"300 K": [-0.14, -0.08, -0.02, 0.06], "600 K": [-0.36, -0.24, -0.12, 0.0], "900 K": [-0.61, -0.43, -0.25, -0.07]}, "conductivity_mass_in_electron_masses": {"300 K": [4.5, 4.5, 4.8, 7.4], "600 K": [11, 11, 12, 14], "900 K": [19, 19, 19, 21]}, "seebeck_mass_in_electron_masses": {"300 K": [3.5, 3.6, 3.6, 3.9], "600 K": [4.4, 4.4, 4.4, 4.4], "900 K": [4.5, 4.5, 4.5, 4.4]}, "highest_power_factor_over_relaxation_time_1e10_W_per_m_K2_s": {"300 K": 5.3, "600 K": 7.2, "900 K": 7.5}, "doping_at_that_power_factor_per_cm3": {"300 K": 4e+20, "600 K": 1e+21, "900 K": 1e+21}, "seebeck_coefficient_at_that_power_factor_microvolt_per_K": {"300 K": 170, "600 K": 189, "900 K": 238}, "gap_of_these_bands_eV": 3.6}, "ground_state": {"method": "r²SCAN", "program": "dft", "energy_above_hull_meV_per_atom": 0, "magnetic_order": "none"}, "notes_on_the_results": {"notes": ["The bands have a gap of 3.60 eV, against a gap of 3.60 eV without spin–orbit coupling.", "Within 0.3 eV of their top, the valence bands have maxima at Γ (one valley), at Γ (one valley, 0.13 eV lower), at the zone-boundary point k = (0, 1, 0.5) (one valley, 0.14 eV lower), at the zone-boundary point k = (0.5, 0.5, 0.5) (2 valleys, in one spin–orbit branch, 0.14 eV lower) and further off at other points. Here k is in the reciprocal axes of the conventional cell. Valleys with a barrier of under 15 meV between them count as one. Where the coupling parts the spins, a valley that is named for a point may lie beside it. Where two bands cross, the interpolation can make the crossing look like a valley.", "The sums count the calculated bands' states within 1.2 eV of the band edges, with BoltzTraP2's limit on the Fermi function's argument (fd._FD_XMAX) set to 60. For the second set, our script finds the mean squared velocity at each energy in bins of 0.005 meV, on up to eight randomly shifted k-meshes.", "BoltzTraP2 interpolated the bands from 396 k-points that symmetry leaves distinct, and misses further points near the edges by about 1 meV. The crystal's lattice planes lie up to 10.8 Å apart, so each k-point near a band edge was put on a line of 16 across the zone, at right angles to those planes. As a check, the sums were repeated with lines of half as many, and with a Fourier series that is smoother from one line to the next, each time with other random shifts. That changes the given tables of Seebeck coefficients and conductivities by 3% or less, with a coefficient's size taken as at least 86 μV/K and at most 500.", "The highest power factor is sought among the dopings of 10¹⁷ to 10²¹ per cm³ that give the coefficient the carriers' own sign, and leave the Fermi level within 0.5 eV of the gap. At 600 and 900 K it is still rising at one of those limits."]}, "run_times": {"this_property": ["r²SCAN+SOC single point with band energies, 3 runs (22 atoms, 32 k-points): from 35 s (bands at 25 k-points) to 62 s (bands at 47 k-points) on 16 vCPUs, summing to 2.4 min.", "r²SCAN+SOC single point with band energies, 2 runs (22 atoms, 32 k-points, bands at 159 k-points): 7.0 to 9.2 min each on 16 vCPUs (Intel Xeon).", "BoltzTraP2, band interpolation and Boltzmann transport, 3 runs (22 atoms, 32 bands): from 70 s to 89 s (both of those: 396 irreducible k-points) on 4 vCPUs (Intel Xeon), summing to 4.0 min.", "BoltzTraP2, band interpolation and search for valleys (22 atoms, 32 bands, 84 irreducible k-points): 2 s on 4 vCPUs (AMD EPYC).", "Together these used 5.2 vCPU-hours."]}}